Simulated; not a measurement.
{"formula": "Ag2InGaSe4", "space_group": "I-4", "property": "Seebeck coefficient against doping and temperature", "of": {"carriers": "electrons"}, "method": {"name": "Boltzmann equation at a constant relaxation time, on r²SCAN's bands with spin–orbit coupling and without rVV10", "program": "The DFT code and BoltzTraP2 26.3.1", "known_error": "In our tests on 18 doped crystals with gaps under 1 eV in r²SCAN, it missed 76 measured coefficients by 24 μV/K in the median, and nine in ten by under 100."}, "notes": ["BoltzTraP2 interpolated the bands from 226 k-points that symmetry leaves distinct, and misses further points near the edges by about 2 meV.", "Each mass is that of one parabolic band with as many electrons and the same conductivity or Seebeck coefficient. Those are of the electrons alone, and count the undoped crystal's own among them.", "The values without an axis are for grains of all orientations side by side.", "While one sign of carrier conducts, the coefficient depends on how the relaxation time changes with energy, and not on its length. The second set of values has scattering in proportion to the density of states, which in doped crystals missed measurements by more, nearly always falling short, and sometimes had the wrong sign.", "The highest power factor is sought among the dopings of 10¹⁷ to 10²¹ per cm³ that give the coefficient the carriers' own sign, and leave the Fermi level within 0.5 eV of the gap.", "Doping only moves the Fermi level in the static crystal's bands, which is crude at 10²¹ per cm³. Phonon drag and polarons are left out, and whether the crystal can be so doped or so heated isn't calculated.", "The remaining notes are on the crystal's structure and ground state.", "r²SCAN+rVV10 puts Cu's and Ag's filled d levels too high, so such a compound's gap is typically 0.6 to 1.1 eV too narrow, and can close."], "caution": "Some of these results are doubtful; see the notes after them.", "structure": {"cell": {"a": 6.048, "c": 11.377}, "sites": [["Ag", "2a", 0, 0, 0], ["Ag", "2c", 0, 0.5, 0.25], ["In", "2b", 0, 0, 0.5], ["Ga", "2d", 0, 0.5, 0.75], ["Se", "8g", 0.2316, 0.2643, 0.6312]], "relaxed_in": "r²SCAN+rVV10", "starting_structure": "a calculated one from the Materials Project"}, "values": {"net_doping_per_cm3": [1e+18, 1e+19, 1e+20, 1e+21], "seebeck_coefficient_microvolt_per_K": {"300 K": [-190, -63, null, null], "600 K": [-282, -120, null, null], "900 K": [-296, -166, null, null]}, "seebeck_coefficient_with_scattering_by_density_of_states_microvolt_per_K": {"300 K": [-137, -26, null, null], "600 K": [-217, -62, null, null], "900 K": [-250, -97, null, null]}, "seebeck_coefficient_by_axis_microvolt_per_K": {"a": {"300 K": [-191, -63, null, null], "600 K": [-283, -120, null, null], "900 K": [-297, -167, null, null]}, "c": {"300 K": [-189, -62, null, null], "600 K": [-280, -118, null, null], "900 K": [-294, -164, null, null]}}, "conductivity_over_relaxation_time_1e18_per_ohm_m_s": {"300 K": [0.28, 2.3, null, null], "600 K": [0.25, 2.1, null, null], "900 K": [0.28, 2.0, null, null]}, "conductivity_over_relaxation_time_by_axis_1e18_per_ohm_m_s": {"a": {"300 K": [0.27, 2.2, null, null], "600 K": [0.24, 2.1, null, null], "900 K": [0.28, 1.9, null, null]}, "c": {"300 K": [0.31, 2.4, null, null], "600 K": [0.27, 2.3, null, null], "900 K": [0.3, 2.1, null, null]}}, "undoped_seebeck_coefficient_microvolt_per_K": {"600 K": -394, "900 K": -270}, "undoped_seebeck_coefficient_with_scattering_by_density_of_states_microvolt_per_K": {"600 K": -491, "900 K": -311}, "undoped_seebeck_coefficient_by_axis_microvolt_per_K": {"a": {"600 K": -400, "900 K": -271}, "c": {"600 K": -384, "900 K": -268}}, "undoped_conductivity_over_relaxation_time_1e18_per_ohm_m_s": {"600 K": 0.011, "900 K": 0.15}, "undoped_conductivity_over_relaxation_time_by_axis_1e18_per_ohm_m_s": {"a": {"600 K": 0.01, "900 K": 0.14}, "c": {"600 K": 0.011, "900 K": 0.16}}, "undoped_carriers_of_each_sign_per_cm3": {"600 K": 3.6e+16, "900 K": 6e+17}, "fermi_level_above_the_conduction_band_bottom_eV": {"300 K": [0.02, 0.16, null, null], "600 K": [-0.03, 0.14, null, null], "900 K": [-0.09, 0.11, null, null]}, "conductivity_mass_in_electron_masses": {"300 K": [0.099, 0.12, null, null], "600 K": [0.11, 0.13, null, null], "900 K": [0.13, 0.14, null, null]}, "seebeck_mass_in_electron_masses": {"300 K": [0.088, 0.099, null, null], "600 K": [0.095, 0.1, null, null], "900 K": [0.1, 0.11, null, null]}, "highest_power_factor_over_relaxation_time_1e10_W_per_m_K2_s": {"300 K": 1.1, "600 K": 3.1, "900 K": 5.6}, "doping_at_that_power_factor_per_cm3": {"300 K": 2e+18, "600 K": 8e+18, "900 K": 2e+19}, "seebeck_coefficient_at_that_power_factor_microvolt_per_K": {"300 K": -137, "600 K": -132, "900 K": -132}, "gap_of_these_bands_eV": 0.6}, "ground_state": {"method": "r²SCAN+rVV10", "program": "dft", "energy_above_hull_meV_per_atom": 1, "magnetic_order": "none"}, "notes_on_the_results": {"notes": ["The undoped crystal's own electrons and holes change the coefficient by 10 μV/K or more up to 10¹⁸ per cm³ at 900 K, and the second set's often at heavier doping and lower temperature too. Those values hang on the gap, and on giving electrons and holes the same relaxation time. r²SCAN usually makes a gap too narrow. HSE06 gives these bands a gap of 1.15 eV.", "The bands have a gap of 0.60 eV, against a gap of 0.64 eV without spin–orbit coupling.", "Within 0.3 eV of their bottom, the conduction bands have minima at Γ (one valley).", "The undoped values hang on the gap, and the coefficient above all on the assumption that electrons and holes have the same relaxation time. At 600 K they hold only for a perfect crystal, since a real one's defects can outnumber so few carriers. At 300 K the gap is too wide for the sums to give them.", "A null Seebeck coefficient at one doping is where the Fermi level would lie over 0.5 eV beyond the gap, which wasn't calculated."]}, "run_times": {"this_property": ["r²SCAN single point, 2 runs (8 atoms): 7 s (4×4×4 k-mesh) and 19 s (200 k-points) on 4 vCPUs (AMD EPYC).", "r²SCAN single point with band energies, 2 runs (8 atoms, 5×5×5 k-mesh): 12 s (bands at 3 k-points) and 23 s (bands at 97 k-points) on 4 vCPUs (AMD EPYC).", "r²SCAN+SOC single point with band energies, 4 runs (8 atoms, 5×5×5 k-mesh): from 20 s (bands at 21 k-points) to 48 s (bands at 105 k-points) on 16 vCPUs (AMD EPYC), summing to 2.2 min.", "BoltzTraP2, band interpolation and Boltzmann transport (8 atoms, 10 bands, 226 irreducible k-points): 9 s on 4 vCPUs (AMD EPYC).", "BoltzTraP2, band interpolation and search for valleys (8 atoms, 10 bands, 226 irreducible k-points): 9 s on 4 vCPUs (AMD EPYC).", "Together these used 41 vCPU-minutes."]}}